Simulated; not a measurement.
{"formula": "Y3Au2", "space_group": "P4/mbm", "property": "phonon-limited electrical resistivity", "method": {"name": "Harmonic phonons and their coupling to the electrons by linear response in PBEsol, with spin–orbit coupling, and then the Boltzmann equation, whose result our own script scales to the converged plasma energy", "program": "dft", "known_error": "In our tests on 16 heavy metals it gave 0.6 to 1.3 times the measured resistivities, and typically 0.85 times."}, "notes": ["The mesh of phonons stands for a supercell 11 Å wide. The electrons' smearing of 0.4 eV, with which the phonons were calculated, can hide a weak charge-density wave. For the sums over the Fermi surface, the phonons and their coupling were interpolated onto a much denser mesh.", "The resistivity that is given without an axis is the inverse of the conductivity's mean over directions, the mean free path is a mean too, and the plasma energy a root mean square.", "In our tests on 19 superconductors, which were without spin–orbit coupling, λ in PBEsol missed the value inferred from experiment by a factor of 1.4 on average.", "It's in PBEsol since we don't run r²SCAN's linear response with spin–orbit coupling."], "caution": "Some of these results are doubtful; see the notes after them.", "structure": {"cell": {"a": 8.124, "c": 3.829}, "sites": [["Y", "2a", 0, 0, 0], ["Y", "4h", 0.1614, 0.6614, 0.5], ["Au", "4g", 0.3657, 0.8657, 0]], "relaxed_in": "r²SCAN", "starting_structure": "a measured one from the Crystallography Open Database"}, "values": {"resistivity_300K_microohm_cm": 230, "resistivity_by_axis_300K_microohm_cm": {"a": 350, "c": 140}, "resistivity_rise_300K_percent_per_K": 0.34, "resistivity_77K_microohm_cm": 49, "resistivity_of_8nm_wire_along_best_of_three_axes_300K_microohm_cm": 150, "current_weighted_mean_free_path_300K_nm": 1.5, "drude_lifetime_300K_fs": 8.3, "electronic_thermal_conductivity_by_wiedemann_franz_300K_W_per_m_K": 3.2, "plasma_energy_eV": 1.6, "plasma_energy_by_axis_eV": {"a": 1.3, "c": 2.1}, "root_mean_square_fermi_speed_1e6_m_per_s": 0.17, "states_of_both_spins_at_fermi_level_per_eV_per_atom": 0.83, "electron_phonon_coupling_lambda": 0.44, "transport_electron_phonon_coupling": 0.46, "phonon_energy_below_which_half_of_the_transport_coupling_lies_meV": 9.1, "phonon_energy_below_which_half_of_the_resistivity_at_77K_lies_meV": 8.2}, "ground_state": {"method": "r²SCAN", "program": "dft", "energy_above_hull_meV_per_atom": 48, "magnetic_order": "none"}, "notes_on_the_results": {"notes": ["A separate calculation in r²SCAN, without spin–orbit coupling, found an imaginary harmonic phonon, of 3.8i meV. So the crystal may distort, or its softest phonons may depend much on the method or the meshes, and these values may be well off.", "The values aren't for the structure given, but for the one to which it relaxes again in PBEsol without spin–orbit coupling, where its volume is 3.6% smaller.", "The density of states is averaged over much less than 0.1 eV, and a mean over that range differs from it.", "In μΩ cm, the resistivity is 1207 times the transport coupling, λ_tr, over the square of the plasma energy in eV, times 0.99 for how fully 300 K excites the phonons, and times 1.09 for the rest: the current favours the states that scatter least, and the bands change within kT of the Fermi level. The rise with temperature and the value at 77 K are by Ziman's formula, which at 77 K lay 10 to 80% above the full Boltzmann equation in our tests.", "The mean free path is so short that a real crystal's resistivity would begin to saturate, below the value given. The wire is a square one along c, the best of three directions at right angles, whose walls scatter every electron diffusely. Wires in other directions may differ: in our two tests on cubic metals, they gave up to 7% more in NiAl, and about twice as much in ReO₃.", "The mean free path isn't scaled to the converged plasma energy, and its convergence with the mesh for the Fermi surface wasn't checked. With an eighth of the points on the mesh for the Fermi surface, the resistivity comes out within 1%, and the wire's differs by under 1%. The density of states on the mesh for the Fermi surface is 7% below the converged one, so λ is probably about as much too low. The figure that is given for the states at the Fermi level is the converged one, and not the mesh's. There were 2 runs, in which the phonons' mesh, the k-points and the Fermi surface's mesh stood for supercells of the following widths. At 11, 33 and 88 Å, the Fermi surface wasn't well resolved, and λ was 0.44. The run at 11, 33 and 132 Å gave this result. The phonons' own mesh wasn't refined. At q = (0.5, 0, 0), q = (0.5, 0, 0.5), q = (0.5, 0.5, 0) and q = (0.5, 0.5, 0.5) in the reciprocal axes of the cell that is given, where a distortion would double the primitive cell, the phonons are merely interpolated, so an instability there could be missed."]}, "run_times": {"this_property": ["PBEsol single point, 2 runs (10 atoms): 6 s (32 k-points) and 11 s (350 k-points) on 4 vCPUs (AMD EPYC).", "PBEsol relaxation (10 atoms, 160 k-points, 5 steps): 16 s on 4 vCPUs (AMD EPYC).", "PBEsol+SOC DFPT electron–phonon coupling with its ground state, Boltzmann resistivity and Eliashberg equations, 2 runs (10 atoms, 108 k-points, 4-point q-mesh): 84 min (2,048-point fine k- and q-mesh) and 1.7 h (6,912-point fine k- and q-mesh) on 60 vCPUs (AMD EPYC).", "Together these used 189 vCPU-hours."]}}